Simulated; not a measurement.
{"formula": "BiSbO4", "space_group": "C2/c", "property": "the electronic and static permittivities, Born charges and optical vibrations at Γ", "method": {"name": "the dielectric response, starting from the crystal as relaxed in PBE0", "program": "our DFT code", "run_in": "PBE0", "as_run": ["Our DFT code calculated the response to a field and the vibrations at Γ by perturbation theory in PBE0, for the relaxed crystal. The force constants come from a coarser k-mesh than usual, and are corrected by the change that r²SCAN shows between the two."], "by_quantity": ["birefringence: PBE0, of the electrons alone, at long wavelengths; in size", "refractive index: PBE0, of the electrons alone, at long wavelengths"], "in_general": "Perturbation theory gives the electronic permittivity and, except in most magnets, the Born charges. Where it can't take the ground state's functional, another stands in. Harmonic vibrations give the ions' part. Against measurements, r²SCAN's electronic permittivity was typically 5% off (HSE06's 2%), at worst 31% high or 66% low, and the top frequency 3%. Across 120 crystals, r²SCAN's static permittivity was typically 4% off below 20, and 21% above. Our DFT code gives the electrons' response and force constants. A repeat uses VASP. Our own scripts take slopes where runs give only forces or Berry phases, impose symmetry and sum rules, find the modes, and apply Gonze and Lee's formulas."}, "notes": ["Our DFT code calculated the response to a field and the vibrations at Γ by perturbation theory in PBE0, for the relaxed crystal. The force constants come from a coarser k-mesh than usual, and are corrected by the change that r²SCAN shows between the two."], "values": {"electronic_permittivity": 4.58, "static_permittivity": 18.5, "refractive_index": 2.141, "birefringence": 0.113, "lowest_optical_vibration_at_Γ_in_cm⁻¹": 60, "highest_vibration_at_Γ_without_the_longitudinal_shift_in_cm⁻¹": 803, "highest_vibration_at_Γ_with_the_longitudinal_shift_in_cm⁻¹": 803}, "structure": {"cell": {"a": 12.043, "b": 4.899, "c": 5.537, "beta": 103.81}, "sites": [["Bi", "4e", 0, 0.2332, 0.25], ["Sb", "4c", 0.25, 0.25, 0], ["O", "8f", 0.0968, 0.0897, 0.9607], ["O", "8f", 0.1889, 0.4748, 0.698]], "relaxed_in": "PBE0", "starting_structure": "a measured one from the Crystallography Open Database"}, "notes_on_the_results": {"notes": ["Electronic permittivity ε∞, with the ions held: 4.38 along b, and from 4.49 to 4.87 in the plane of a and c, with a mean of 4.58. Well below the gap and above the vibrations, the mean gives a refractive index of 2.141, and the birefringence is 0.113.", "Born charges in e, as means over directions: Bi +4.37 (principal values +3.97, +4.10 and +5.02), Sb +5.36 (principal values +4.68, +5.57 and +5.83), O1 −2.50 (principal values −3.45, −2.80 and −1.24), O2 −2.37 (principal values −3.20, −2.26 and −1.64).", "Static permittivity, with the ions free and the cell held: 13.7 along b, and from 17.2 to 24.5 in the plane of a and c, with a mean of 18.5. Of the 13.9 that the ions add to the mean, 3.58 comes from the vibration at 159 cm⁻¹ (kinetic energy 41% O, 37% Bi and 22% Sb), 2.06 from that at 264 cm⁻¹ (74% O and 26% Sb) and 1.90 from that at 81 cm⁻¹ (44% Bi, 40% Sb and 16% O). The polar vibrations' mean frequency, weighted by what each adds and taken over inverse squares, is 159 cm⁻¹.", "Optical vibrations at Γ, without the longitudinal shift, run from 60 to 803 cm⁻¹, and number 33. The lowest one's kinetic energy is 99% Bi, and the highest one's 100% O. With the field that a long polar wave brings, the polar vibrations reach 775 cm⁻¹ at most, so the highest frequency is still the 803 of one that isn't polar."]}, "run_times": {"this_calculation": ["Our DFT code, PBE0 DFPT Γ-point phonons with their ground state (12 atoms, 30 k-points): 7.9 min on 16 vCPUs (AMD EPYC).", "Our DFT code, r²SCAN DFPT Γ-point phonons with their ground state, 2 runs (12 atoms): 11 s (30 k-points) and 12 s (60 k-points) on 16 vCPUs (AMD EPYC).", "Our DFT code, PBE0 single point (12 atoms, 15 k-points): 6 s on 16 vCPUs (AMD EPYC).", "Our DFT code, PBE0 DFPT permittivity and Born charges with their ground state, 2 runs (12 atoms): 67 s (15 k-points) and 4.8 min (60 k-points) on 16 vCPUs (AMD EPYC).", "Together these used 3.8 vCPU-hours."]}}